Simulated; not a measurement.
{"formula": "C16H28N2O16S2", "space_group": "P-1", "property": "electric field gradients and quadrupole couplings", "method": {"name": "r²SCAN+rVV10", "program": "dft", "known_error": "In our tests on 74 crystals, 83 quadrupole couplings of various elements lay typically 10% from the measured ones, and within 25% four times in five, though small ones can be far off."}, "notes": ["The gradients are for atoms at rest. Vzz is the tensor's principal value of largest size. A coupling is the size of eQVzz/h, for the isotope's tabulated quadrupole moment Q (Stone, IAEA, INDC(NDS)-0833, 2021). A site's number counts its element's sites in the structure's order.", "Our tests had no ²H, and no ¹⁴N in a molecule. Where water or a CH₃, NH₃ or NH₄ group turns, a measured coupling is an average, and can be far smaller.", "The remaining notes are on the crystal's structure and ground state.", "In a crystal of molecules, the gap in r²SCAN+rVV10 was typically 35 to 45% narrower than by G₀W₀ in our tests."], "caution": "Some of these results are doubtful; see the notes after them.", "values": {"sites": {"C1": {"Vzz_1e21_V_per_m2": 1.05, "asymmetry": 0.91}, "C2": {"Vzz_1e21_V_per_m2": 3.49, "asymmetry": 0.15}, "C3": {"Vzz_1e21_V_per_m2": -1.71, "asymmetry": 0.22}, "C4": {"Vzz_1e21_V_per_m2": 3.54, "asymmetry": 0.74}, "C5": {"Vzz_1e21_V_per_m2": -3.56, "asymmetry": 0.48}, "C6": {"Vzz_1e21_V_per_m2": 3.33, "asymmetry": 0.17}, "C7": {"Vzz_1e21_V_per_m2": 2.28, "asymmetry": 0.27}, "C8": {"Vzz_1e21_V_per_m2": 3.36, "asymmetry": 0.4}, "H1": {"Vzz_1e21_V_per_m2": 2.76, "asymmetry": 0.17, "isotope": "2H", "quadrupole_coupling_size_MHz": 0.191, "highest_NQR_line_MHz": 0.152}, "H2": {"Vzz_1e21_V_per_m2": 3.72, "asymmetry": 0.11, "isotope": "2H", "quadrupole_coupling_size_MHz": 0.257, "highest_NQR_line_MHz": 0.2}, "H3": {"Vzz_1e21_V_per_m2": 2.88, "asymmetry": 0.06, "isotope": "2H", "quadrupole_coupling_size_MHz": 0.199, "highest_NQR_line_MHz": 0.152}, "H4": {"Vzz_1e21_V_per_m2": 2.59, "asymmetry": 0.03, "isotope": "2H", "quadrupole_coupling_size_MHz": 0.179, "highest_NQR_line_MHz": 0.136}, "H5": {"Vzz_1e21_V_per_m2": 2.68, "asymmetry": 0.02, "isotope": "2H", "quadrupole_coupling_size_MHz": 0.185, "highest_NQR_line_MHz": 0.14}, "H6": {"Vzz_1e21_V_per_m2": 3.66, "asymmetry": 0.12, "isotope": "2H", "quadrupole_coupling_size_MHz": 0.253, "highest_NQR_line_MHz": 0.197}, "H7": {"Vzz_1e21_V_per_m2": 3.67, "asymmetry": 0.09, "isotope": "2H", "quadrupole_coupling_size_MHz": 0.254, "highest_NQR_line_MHz": 0.196}, "H8": {"Vzz_1e21_V_per_m2": 2.78, "asymmetry": 0.14, "isotope": "2H", "quadrupole_coupling_size_MHz": 0.192, "highest_NQR_line_MHz": 0.151}, "H9": {"Vzz_1e21_V_per_m2": 2.76, "asymmetry": 0.03, "isotope": "2H", "quadrupole_coupling_size_MHz": 0.191, "highest_NQR_line_MHz": 0.144}, "H10": {"Vzz_1e21_V_per_m2": 2.64, "asymmetry": 0.07, "isotope": "2H", "quadrupole_coupling_size_MHz": 0.183, "highest_NQR_line_MHz": 0.14}, "H11": {"Vzz_1e21_V_per_m2": 2.83, "asymmetry": 0.05, "isotope": "2H", "quadrupole_coupling_size_MHz": 0.196, "highest_NQR_line_MHz": 0.149}, "H12": {"Vzz_1e21_V_per_m2": 2.42, "asymmetry": 0.11, "isotope": "2H", "quadrupole_coupling_size_MHz": 0.168, "highest_NQR_line_MHz": 0.13}, "H13": {"Vzz_1e21_V_per_m2": 2.64, "asymmetry": 0.07, "isotope": "2H", "quadrupole_coupling_size_MHz": 0.183, "highest_NQR_line_MHz": 0.14}, "H14": {"Vzz_1e21_V_per_m2": 2.82, "asymmetry": 0.07, "isotope": "2H", "quadrupole_coupling_size_MHz": 0.195, "highest_NQR_line_MHz": 0.15}, "O1": {"Vzz_1e21_V_per_m2": 12.4, "asymmetry": 0.19, "isotope": "17O", "quadrupole_coupling_size_MHz": 7.68, "highest_NQR_line_MHz": 2.29}, "O2": {"Vzz_1e21_V_per_m2": -12.9, "asymmetry": 0.39, "isotope": "17O", "quadrupole_coupling_size_MHz": 8.01, "highest_NQR_line_MHz": 2.33}, "O3": {"Vzz_1e21_V_per_m2": 12.2, "asymmetry": 0.04, "isotope": "17O", "quadrupole_coupling_size_MHz": 7.57, "highest_NQR_line_MHz": 2.27}, "O4": {"Vzz_1e21_V_per_m2": 12.4, "asymmetry": 0.18, "isotope": "17O", "quadrupole_coupling_size_MHz": 7.68, "highest_NQR_line_MHz": 2.29}, "O5": {"Vzz_1e21_V_per_m2": -14.1, "asymmetry": 0.78, "isotope": "17O", "quadrupole_coupling_size_MHz": 8.71, "highest_NQR_line_MHz": 2.39}, "O6": {"Vzz_1e21_V_per_m2": 13.7, "asymmetry": 0.46, "isotope": "17O", "quadrupole_coupling_size_MHz": 8.47, "highest_NQR_line_MHz": 2.45}, "O7": {"Vzz_1e21_V_per_m2": 12.7, "asymmetry": 0.17, "isotope": "17O", "quadrupole_coupling_size_MHz": 7.85, "highest_NQR_line_MHz": 2.34}, "O8": {"Vzz_1e21_V_per_m2": -12.3, "asymmetry": 0.87, "isotope": "17O", "quadrupole_coupling_size_MHz": 7.62, "highest_NQR_line_MHz": 2.06}, "N": {"Vzz_1e21_V_per_m2": 2.77, "asymmetry": 0.09, "Vzz_axis": "towards a neighbouring C", "isotope": "14N", "quadrupole_coupling_size_MHz": 1.37, "highest_NQR_line_MHz": 1.06}, "S": {"Vzz_1e21_V_per_m2": -1.53, "asymmetry": 0.63, "isotope": "33S", "quadrupole_coupling_size_MHz": 2.56, "highest_NQR_line_MHz": 1.37}}}, "structure": {"cell": {"a": 6.888, "b": 7.008, "c": 12.32, "alpha": 86.51, "beta": 75.97, "gamma": 79.49}, "sites": [["C", "2i", -0.0009, 0.2522, 0.4705], ["C", "2i", 0.0545, 0.7571, 0.6308], ["C", "2i", 0.0914, 0.1779, 0.2745], ["C", "2i", 0.1555, 0.6808, 0.4286], ["C", "2i", 0.2037, 0.1937, 0.4766], ["C", "2i", 0.2951, 0.1222, 0.2798], ["C", "2i", 0.3509, 0.1302, 0.3796], ["C", "2i", 0.4421, 0.6023, 0.0118], ["H", "2i", 0.1342, 0.2426, 0.6302], ["H", "2i", 0.1382, 0.2789, 0.9305], ["H", "2i", 0.2127, 0.7153, 0.6325], ["H", "2i", 0.1798, 0.51, 0.1087], ["H", "2i", 0.1955, 0.7411, 0.1271], ["H", "2i", 0.2092, 0.1169, 0.8411], ["H", "2i", 0.3596, 0.6275, 0.7654], ["H", "2i", 0.3374, 0.4066, 0.7853], ["H", "2i", 0.3385, 0.5634, 0.183], ["H", "2i", 0.3727, 0.6619, 0.9436], ["H", "2i", 0.4091, 0.0684, 0.2058], ["H", "2i", 0.4344, 0.5737, 0.3711], ["H", "2i", 0.4583, 0.3011, 0.9749], ["H", "2i", 0.5068, 0.082, 0.3853], ["O", "2i", 0.0376, 0.3377, 0.0825], ["O", "2i", 0.1128, 0.6794, 0.3366], ["O", "2i", 0.1519, -0.0089, 0.0905], ["O", "2i", 0.1979, 0.8659, 0.8165], ["O", "2i", 0.1927, 0.2564, 0.8508], ["O", "2i", 0.2603, 0.1954, 0.5725], ["O", "2i", 0.339, 0.6222, 0.4436], ["O", "2i", 0.4332, 0.4957, 0.75], ["N", "2i", 0.2781, 0.6024, 0.1144], ["S", "2i", 0.0169, 0.1571, 0.149]], "relaxed_in": "r²SCAN+rVV10", "starting_structure": "a measured one from the Crystallography Open Database"}, "ground_state": {"method": "r²SCAN+rVV10", "program": "dft", "energy_above_hull_meV_per_atom": 126, "magnetic_order": "none"}, "notes_on_the_results": {"notes": ["By Löwdin's projections, N's p orbital along the axis of Vzz holds 1.25 electrons, and the two across it 1.42 each on average. These counts move charge from anions to cations, so they compare only between sites with like neighbours, and to about 0.03 electron. In our tests an imbalance of under 0.2 electron followed the gradient poorly.", "Where the asymmetry is near 1, Vzz's sign and axis say little.", "The remaining notes are on the crystal's structure and ground state.", "The crystal's relaxation moved far from the starting structure.", "Its volume ends 7% smaller than in the measured structure from which it began. The calculation leaves out thermal and zero-point expansion."]}, "run_times": {"this_property": ["r²SCAN+rVV10 single point with electric field gradients (64 atoms, 80 k-points): 46 s on 16 vCPUs (Intel Xeon).", "r²SCAN+rVV10 single point (64 atoms, 80 k-points): 52 s on 16 vCPUs (Intel Xeon).", "Together these used 26 vCPU-minutes."]}}